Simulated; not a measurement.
{"formula": "AgZn2InTe4", "space_group": "I-42m", "property": "Seebeck coefficient against doping and temperature", "of": {"carriers": "holes"}, "method": {"name": "Boltzmann equation at a constant relaxation time, on HSE06's bands with spin–orbit coupling, as our own script fitted them to its levels and r²SCAN's", "program": "The DFT code and BoltzTraP2 26.3.1", "known_error": "In our tests on 16 doped crystals with gaps under 1 eV in r²SCAN, it missed 66 measured coefficients by 20 μV/K in the median, and nine in ten by under 70."}, "notes": ["BoltzTraP2 interpolated the bands from 116 k-points that symmetry leaves distinct, and misses further points near the edges by about 1 meV.", "Each mass is that of one parabolic band with as many holes and the same conductivity or Seebeck coefficient.", "The values without an axis are for grains of all orientations side by side.", "While one sign of carrier conducts, the coefficient depends on how the relaxation time changes with energy, and not on its length. The second set of values has scattering in proportion to the density of states, which in doped crystals missed measurements by more, nearly always falling short, and sometimes had the wrong sign.", "The highest power factor is sought among the dopings of 10¹⁷ to 10²¹ per cm³ that give the coefficient the carriers' own sign, and leave the Fermi level within 0.5 eV of the gap.", "Doping only moves the Fermi level in the static crystal's bands, which is crude at 10²¹ per cm³. Phonon drag and polarons are left out, and whether the crystal can be so doped or so heated isn't calculated.", "The remaining notes are on the crystal's structure and ground state.", "r²SCAN+rVV10 puts Cu's and Ag's filled d levels too high, so such a compound's gap is typically 0.6 to 1.1 eV too narrow, and can close.", "With spin–orbit coupling a gap in r²SCAN+rVV10 is usually too narrow, so it needn't be nearer the real one than the gap without."], "structure": {"cell": {"a": 6.259, "c": 12.526}, "sites": [["Ag", "2a", 0, 0, 0], ["Zn", "4d", 0, 0.5, 0.25], ["In", "2b", 0, 0, 0.5], ["Te", "8i", 0.2472, 0.2472, 0.1335]], "relaxed_in": "r²SCAN+rVV10", "starting_structure": "a calculated one from the Materials Project"}, "values": {"net_doping_per_cm3": [1e+18, 1e+19, 1e+20, 1e+21], "seebeck_coefficient_microvolt_per_K": {"300 K": [414, 238, 104, 28], "600 K": [545, 350, 174, 59], "900 K": [610, 413, 226, 87]}, "seebeck_coefficient_with_scattering_by_density_of_states_microvolt_per_K": {"300 K": [285, 125, 60, 3], "600 K": [436, 248, 109, 13], "900 K": [513, 321, 151, 26]}, "seebeck_coefficient_by_axis_microvolt_per_K": {"a": {"300 K": [403, 231, 104, 29], "600 K": [542, 348, 174, 59], "900 K": [609, 412, 226, 86]}, "c": {"300 K": [439, 255, 104, 27], "600 K": [552, 356, 175, 59], "900 K": [612, 415, 226, 89]}}, "conductivity_over_relaxation_time_1e18_per_ohm_m_s": {"300 K": [0.06, 0.56, 5.2, 41], "600 K": [0.052, 0.52, 5.0, 40], "900 K": [0.049, 0.49, 4.7, 39]}, "conductivity_over_relaxation_time_by_axis_1e18_per_ohm_m_s": {"a": {"300 K": [0.064, 0.58, 5.2, 41], "600 K": [0.053, 0.53, 5.0, 41], "900 K": [0.049, 0.49, 4.8, 39]}, "c": {"300 K": [0.051, 0.51, 5.2, 39], "600 K": [0.05, 0.5, 4.9, 39], "900 K": [0.048, 0.48, 4.7, 38]}}, "undoped_seebeck_coefficient_microvolt_per_K": {"900 K": -438}, "undoped_seebeck_coefficient_with_scattering_by_density_of_states_microvolt_per_K": {"900 K": -718}, "undoped_seebeck_coefficient_by_axis_microvolt_per_K": {"a": {"900 K": -444}, "c": {"900 K": -423}}, "undoped_conductivity_over_relaxation_time_1e18_per_ohm_m_s": {"900 K": 0.0012}, "undoped_conductivity_over_relaxation_time_by_axis_1e18_per_ohm_m_s": {"a": {"900 K": 0.0013}, "c": {"900 K": 0.0012}}, "undoped_carriers_of_each_sign_per_cm3": {"900 K": 5100000000000000.0}, "fermi_level_below_the_valence_band_top_eV": {"300 K": [-0.05, 0.02, 0.12, 0.42], "600 K": [-0.17, -0.05, 0.1, 0.4], "900 K": [-0.33, -0.14, 0.06, 0.39]}, "conductivity_mass_in_electron_masses": {"300 K": [0.47, 0.5, 0.55, 0.69], "600 K": [0.54, 0.54, 0.56, 0.71], "900 K": [0.58, 0.58, 0.6, 0.73]}, "seebeck_mass_in_electron_masses": {"300 K": [0.54, 0.62, 0.81, 0.95], "600 K": [0.75, 0.76, 0.83, 1.0], "900 K": [0.82, 0.83, 0.86, 1.0]}, "highest_power_factor_over_relaxation_time_1e10_W_per_m_K2_s": {"300 K": 5.6, "600 K": 16, "900 K": 30}, "doping_at_that_power_factor_per_cm3": {"300 K": 1e+20, "600 K": 2e+20, "900 K": 4e+20}, "seebeck_coefficient_at_that_power_factor_microvolt_per_K": {"300 K": 106, "600 K": 127, "900 K": 125}, "gap_of_these_bands_eV": 1.28}, "ground_state": {"method": "r²SCAN+rVV10", "program": "dft", "energy_above_hull_meV_per_atom": 10, "magnetic_order": "none"}, "notes_on_the_results": {"notes": ["The bands are r²SCAN's, corrected by a fit to HSE06's own levels at 35 k-points. Near the edges the fit misses a point that is left out of it by about 2 meV, on average.", "The bands have a gap of 1.28 eV, against a gap of 0.87 eV in r²SCAN with spin–orbit coupling.", "Within 0.3 eV of their top, the valence bands have maxima at Γ (one valley) and at Γ (one valley, 0.07 eV lower).", "The undoped values hang on the gap, and the coefficient above all on the assumption that electrons and holes have the same relaxation time. At 900 K they hold only for a perfect crystal, since a real one's defects can outnumber so few carriers. At 300 and 600 K the gap is too wide for the sums to give them."]}, "run_times": {"this_property": ["r²SCAN single point, 2 runs (8 atoms): 7 s (36 k-points) and 28 s (147 k-points) on 4 vCPUs.", "r²SCAN single point with band energies, 2 runs (8 atoms, 36 k-points): 11 s (bands at 10 k-points) and 14 s (bands at 39 k-points) on 4 vCPUs (Intel Xeon 6975P-C).", "r²SCAN+SOC single point with band energies, 4 runs (8 atoms, 36 k-points): from 16 s (bands at 20 k-points) to 34 s (bands at 64 k-points) on 16 vCPUs (AMD EPYC), summing to 95 s.", "r²SCAN+SOC single point with band energies (8 atoms, 36 k-points, bands at 5 k-points): 25 s on 4 vCPUs (AMD EPYC).", "Gaussian-process model of a hybrid's correction to the bands, 3 runs: 1 to 2 s each on 4 vCPUs (AMD EPYC), summing to 5 s.", "HSE06+SOC single point with band energies, 2 runs (8 atoms, 16 k-points, light settings): 3.4 min (bands at 12 k-points) and 4.4 min (bands at 18 k-points) on 16 vCPUs (AMD EPYC).", "BoltzTraP2, band interpolation and Boltzmann transport (8 atoms, 10 bands, 116 irreducible k-points): 9 s on 4 vCPUs (AMD EPYC).", "BoltzTraP2, band interpolation and search for valleys (8 atoms, 10 bands, 116 irreducible k-points): 9 s on 4 vCPUs (AMD EPYC).", "Together these used 2.6 vCPU-hours."]}}